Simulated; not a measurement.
{"formula": "Hf3TiO8", "space_group": "P-1", "property": "elastic stiffness", "method": {"name": "r²SCAN, from the stresses under strains of about 1% with the atoms relaxed, at 0 K", "program": "dft", "known_error": "In our tests of r²SCAN on semiconductors and insulators without moments, the bulk modulus was typically 6% from the measured one (167 crystals), and the shear modulus 4%, mostly too high (57)."}, "notes": ["The constants are the independent ones, in Voigt's notation, with x along a and y in the plane of a and b.", "The first three moduli are a polycrystal's, as Hill's means of Reuss's and Voigt's bounds, and they give the sound speeds and the Debye temperature. The hydrostatic bulk modulus is a single crystal's, in the limit of zero pressure. The minimum conductivity is Cahill's estimate of what vibrations alone would carry in the same solid fully disordered, at high temperature, and isn't the crystal's.", "An elastically stable crystal can still have unstable vibrations.", "The values leave out spin–orbit coupling.", "The remaining notes are on the crystal's structure and ground state.", "In a wide-gap oxide of Ti, V, Nb, Ta, Mo or W, the gap in r²SCAN is typically 0 to 15% below the measured edge of absorption, by our tests."], "values": {"bulk_modulus_GPa": 191, "shear_modulus_GPa": 87.6, "young_modulus_GPa": 228, "poisson_ratio": 0.3, "elastically_stable": true, "elastic_constants_GPa": {"C11": 334, "C12": 84.3, "C13": 164, "C22": 266, "C23": 173, "C33": 399, "C44": 81.3, "C55": 115, "C66": 84.1, "C14": 18.1, "C15": 18.6, "C16": 36.1, "C24": 29.7, "C25": 16.0, "C26": -23.8, "C34": 9.9, "C35": -8.7, "C36": 0.0, "C45": -11.2, "C46": -0.5, "C56": 23.3}, "density_g_per_cm3": 8.84, "hydrostatic_bulk_modulus_GPa": 178, "bulk_modulus_bounds_GPa": [178, 204], "shear_modulus_bounds_GPa": [80.6, 94.6], "universal_anisotropy_index": 1.0, "bulk_over_shear_modulus": 2.18, "young_moduli_along_x_y_z_GPa": [246, 168, 239], "linear_compressibilities_along_x_y_z_per_TPa": [2.2, 3.18, 0.25], "longitudinal_sound_speed_km_per_s": 5.9, "transverse_sound_speed_km_per_s": 3.15, "mean_sound_speed_km_per_s": 3.52, "debye_temperature_K": 469, "minimum_lattice_thermal_conductivity_W_per_m_K": 1.4}, "structure": {"cell": {"a": 5.044, "b": 5.26, "c": 10.203, "alpha": 90.66, "beta": 90.83, "gamma": 99.17}, "sites": [["Hf", "2i", 0.2154, 0.2859, 0.4804], ["Hf", "2i", 0.2183, 0.2916, 0.9786], ["Hf", "2i", 0.2201, 0.794, 0.7704], ["Ti", "2i", 0.2484, 0.7938, 0.2731], ["O", "2i", 0.0391, 0.0346, 0.6243], ["O", "2i", 0.0505, 0.0217, 0.1219], ["O", "2i", 0.0613, 0.533, 0.6248], ["O", "2i", 0.0633, 0.5293, 0.1342], ["O", "2i", 0.4273, 0.6471, 0.407], ["O", "2i", 0.426, 0.6567, 0.9168], ["O", "2i", 0.4337, 0.137, 0.3383], ["O", "2i", 0.4449, 0.16, 0.8323]], "relaxed_in": "r²SCAN", "starting_structure": "an ordered model of a disordered alloy, made by putting other elements into a structure from the Materials Project or the Crystallography Open Database and relaxing it with the learned potential PET-OMat"}, "ground_state": {"method": "r²SCAN", "program": "dft", "energy_above_hull_meV_per_atom": 27, "magnetic_order": "none"}, "run_times": {"this_property": ["r²SCAN relaxation in a fixed cell for the elastic constants, 13 runs (24 atoms, 72 k-points): from 48 s (3 steps) to 3.8 min (7 steps) on 4 vCPUs, summing to 26 min."]}}